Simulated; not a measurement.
{"formula": "BaMn2Bi2", "space_group": "I4/mmm", "property": "infrared spectrum", "method": {"name": "r²SCAN+rVV10, from the harmonic vibrations at Γ and the Born charges, with those charges from Berry phases, and with the electronic permittivity in HSE06", "program": "dft", "known_error": "In our tests of r²SCAN on 200 measured infrared and Raman lines of 41 crystals, half of the frequencies were within 1.6% and nine in ten within 7%, soft ones worst, but no intensity was compared with a measurement; none of those tests was on a magnet."}, "notes": ["In our tests HSE06's electronic permittivity was 5% below the measured one in MnO, and 7 to 25% below PBEsol+U's in four oxides.", "By symmetry, the optical modes are A1g + B1g + 2Eg, seen in Raman spectra alone; and 2A2u + 2Eu, seen in infrared spectra alone.", "Only a few kinds of bond are examined in naming a mode's motion, so it may also stretch others.", "The lines are at their harmonic, transverse frequencies. Stability away from Γ wasn't calculated. Intensities are areas, averaged over directions and for a mole of the formula as it's written. A relative one has the largest as 100, and is null where symmetry forbids the line. Brackets give the direction of the field that is absorbed. Only the main shares of the kinetic energy are given.", "The remaining notes are on the crystal's structure and ground state.", "The ground state's two gaps alone don't show whether spin–orbit coupling has inverted the bands.", "Without spin–orbit coupling, the gap in r²SCAN+rVV10 of a compound of Pb, Bi or Po can be far wider than the real one, as it is in PbTe and Bi₂Te₃.", "With spin–orbit coupling a gap in r²SCAN+rVV10 is usually too narrow, unless the bands are inverted, so it needn't be nearer the real one than the gap without.", "r²SCAN+rVV10 can choose the wrong magnetic order, or give one to a crystal that really has none."], "caution": "Some of these results are doubtful; see the notes after them.", "structure": {"cell": {"a": 4.479, "c": 14.611}, "sites": [["Ba", "2a", 0, 0, 0], ["Mn", "4d", 0, 0.5, 0.25], ["Bi", "4e", 0, 0, 0.3679]], "relaxed_in": "r²SCAN+rVV10", "starting_structure": "a calculated one from the Materials Project"}, "values": {"infrared_active_lines": 4, "strongest_line_cm-1": 157, "its_intensity_km_per_mol": 282, "total_intensity_km_per_mol": 612, "highest_polar_longitudinal_frequency_cm-1": 189, "lines": [{"frequency_cm-1": 58, "symmetry": "Eg", "relative_intensity": null, "raman_active": true, "kinetic_energy": "Bi 84%, Mn 16%"}, {"frequency_cm-1": 65, "symmetry": "Eu (⊥ c)", "relative_intensity": 54, "raman_active": false, "kinetic_energy": "Ba 79%"}, {"frequency_cm-1": 67, "symmetry": "A2u (∥ c)", "relative_intensity": 58, "raman_active": false, "kinetic_energy": "Ba 79%, Bi 19%"}, {"frequency_cm-1": 99, "symmetry": "A1g", "relative_intensity": null, "raman_active": true, "kinetic_energy": "Bi 100%"}, {"frequency_cm-1": 148, "symmetry": "B1g", "relative_intensity": null, "raman_active": true, "kinetic_energy": "Mn 100%", "motion": "stretches Mn–Bi"}, {"frequency_cm-1": 157, "symmetry": "Eu (⊥ c)", "relative_intensity": 100, "raman_active": false, "kinetic_energy": "Mn 77%, Bi 23%", "motion": "stretches Mn–Bi"}, {"frequency_cm-1": 164, "symmetry": "Eg", "relative_intensity": null, "raman_active": true, "kinetic_energy": "Mn 84%, Bi 16%", "motion": "stretches Mn–Bi"}, {"frequency_cm-1": 188, "symmetry": "A2u (∥ c)", "relative_intensity": 5, "raman_active": false, "kinetic_energy": "Mn 82%, Bi 18%", "motion": "stretches Mn–Bi"}]}, "ground_state": {"method": "r²SCAN+rVV10", "program": "dft", "energy_above_hull_meV_per_atom": 0, "magnetic_order": "antiferromagnetic"}, "notes_on_the_results": {"notes": ["The Born charges, as means over directions and each element's atoms, are 3.47 for Ba, 1.01 for Mn and −2.75 for Bi. A line's dipole needn't follow from the mean Born charges, since their principal values run from 0.28 to 1.37 for Mn.", "Spin–orbit coupling more than halves the gap in r²SCAN+rVV10, so these values, which leave it out, may be far off."]}, "run_times": {"this_property": ["r²SCAN+rVV10 finite-difference Γ-point phonons with their ground state (5 atoms, 288 k-points, spin-polarised): 2.4 min on 16 vCPUs (Intel Xeon).", "r²SCAN+rVV10 single point with Berry-phase polarisation (5 atoms, 9×9×9 k-mesh, spin-polarised): 52 s on 4 vCPUs (Intel Xeon).", "r²SCAN+rVV10 single point with Berry-phase polarisation, 7 runs (5 atoms, 9×9×9 k-mesh, spin-polarised): 21 to 56 s each on 16 vCPUs (Intel Xeon), summing to 3.6 min.", "HSE06 single point (5 atoms, 75 k-points, spin-polarised): 39 s on 16 vCPUs (Intel Xeon).", "HSE06 DFPT permittivity and Born charges with their ground state (5 atoms, 75 k-points, 1,008-point k-mesh for the field's response in a reduced basis, 2,560-point k-mesh for the sum of the electric susceptibility, 3×3×3 k-mesh for the exact exchange in that response, spin-polarised): 34 min on 32 vCPUs (Intel Xeon).", "Together these used 20 vCPU-hours."]}}